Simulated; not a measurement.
{"formula": "BaCuScSe3", "space_group": "Cmcm", "property": "core-level shift in X-ray photoemission", "of": {"line": "Cu 2p", "reference": "copper, in space group 225"}, "method": {"name": "r²SCAN without spin–orbit coupling, with a core electron taken out of one atom in a supercell of 36 atoms, and the valence electrons relaxed (ΔSCF). Our own script subtracts the reference crystal's result", "program": "VASP 6.6.1, with our DFT code and pydefect 0.10.1 for a charged supercell's images", "known_error": "In our tests on 31 lines of mostly covalent crystals with a gap and no oxygen or halogen, it missed the measured shifts by 0.3 eV on average, usually too high, and by about 0.9 in diamond, AlN and ZnS, while in ionic oxides most shifts were about 1 eV too high."}, "notes": ["The hole leaves the supercell charged. The screening part includes a correction of +0.28 eV for its periodic images, with the electrons' permittivity of 6.7 to 8.4 that our DFT code gives in r²SCAN.", "Counted from the valence band's top, as the known error's measurements of such crystals are too, a shift tells as much of that top as of the atom's charge. Counted from the Fermi level, as most spectra are, the line would lie higher by up to that top's real distance from the conduction band. The top is r²SCAN's, whose error differs between kinds of state, so a small shift between two crystals with unlike tops may be the functional's.", "A positive shift is a higher binding energy than the reference's. The initial-state part is from the level's depth in the ground state, and the screening part is positive where the hole is screened less well than in the reference. Satellites, vibrations and surfaces are left out.", "The level's depth is from the crystal's own cell, and the screening part from two runs of the supercell with the same settings, with the hole and without. There the hole's atom is a species of its own, and the others may have softer PAW files.", "The reference was calculated at its measured structure.", "The remaining notes are on the crystal's structure and ground state.", "r²SCAN puts Cu's and Ag's filled d levels too high, so such a compound's gap is typically 0.6 to 1.1 eV too narrow, and can close."], "values": {"binding_energy_from_the_valence_band_top_eV": 932.45, "binding_energy_shift_eV": -0.25, "initial_state_part_eV": -1.14, "screening_part_eV": 0.89, "counted_from": "the valence band's top", "reference_counted_from": "the Fermi level"}, "structure": {"cell": {"a": 4.061, "b": 13.928, "c": 10.247}, "sites": [["Ba", "4c", 0, 0.2525, 0.25], ["Cu", "4c", 0, 0.5329, 0.25], ["Sc", "4a", 0, 0, 0], ["Se", "4c", 0, 0.9345, 0.25], ["Se", "8f", 0, 0.3709, 0.5532]], "relaxed_in": "r²SCAN", "starting_structure": "a calculated one, made by putting other elements into a structure from the Materials Project or the Crystallography Open Database and relaxing it with the learned potential PET-OMat"}, "ground_state": {"method": "r²SCAN", "program": "our DFT code", "energy_above_hull_meV_per_atom": 0, "magnetic_order": "none"}, "run_times": {"this_property": ["Our DFT code, r²SCAN DFPT permittivity and Born charges with their ground state (12 atoms, 120 k-points, further k-points of its own for the field's response): 53 s on 16 vCPUs (AMD EPYC).", "pydefect, image-charge correction: 3 s on 4 vCPUs (AMD EPYC).", "Its runs, timed or not, include those on its reference."]}}